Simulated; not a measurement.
{"formula": "GeNb3S6", "space_group": "P6_322", "property": "relaxed structure and formation energy", "method": {"name": "r²SCAN", "program": "dft", "known_error": "On compounds other than oxides and halides in our tests, it missed measured formation enthalpies by 0.06 eV per atom and volumes by 1.6% on average. Its competing phases and elements may have used any of our builds. Put on one zero, their energies agreed within 0.13 meV per atom in nine of ten, but about one magnetic run in fifty ended in another state."}, "notes": ["A learned potential took the relaxation's first steps, and DFT finished it. No distortion of lower symmetry was looked for, except any that an order of spins or orbitals brings, so the crystal may be unstable against one.", "The hull is built from a list of measured and predicted phases of these elements, in the same method. Most of those were relaxed by a learned potential and then loosely by DFT, which in a few left the potential's cell as it was.", "In our tests the cohesive energies of 22 transition metals missed by 0.4 eV per atom on average, and a compound carries its elements' errors in proportion.", "The states at the Fermi level are averaged over about 0.1 eV.", "A label such as Nb1 counts that element's sites, in the structure's order."], "structure": {"cell": {"a": 5.816, "c": 13.543}, "sites": [["Ge", "2c", "1/3", "2/3", 0.25], ["Nb", "2a", 0, 0, 0], ["Nb", "4f", "1/3", "2/3", 0.5022], ["S", "12i", 0.0025, 0.3343, 0.3852]], "relaxed_in": "r²SCAN", "before_relaxation": {"source": "a guess, made by putting other elements into another crystal's structure, and relaxing or resizing it with learned potentials", "space_group": "P6_322", "cell": {"a": 5.813, "c": 13.54}, "sites": [["Ge", "2c", "1/3", "2/3", 0.25], ["Nb", "2a", 0, 0, 0], ["Nb", "4f", "1/3", "2/3", 0.5021], ["S", "12i", 0.0029, 0.3344, 0.3848]]}}, "values": {"formation_energy_eV_per_atom": -1.124, "energy_above_hull_meV_per_atom": 0, "cohesive_energy_eV_per_atom": 5.21, "band_gap_eV": 0.0, "states_at_fermi_level_per_eV_per_atom": 0.29, "unenhanced_sommerfeld_coefficient_mJ_per_K2_per_mol_of_atoms": 0.69, "density_g_per_cm3": 4.55, "volume_Å3_per_atom": 19.84, "magnetic_order": "none", "dimensions_of_bonding": 3, "is_polar": false, "nearest_neighbours_Å": {"Nb–S": 2.48, "Ge–S": 2.66}, "neighbours": {"Ge": "6 S at 2.66 Å [GeS₆ octahedron, angles 78 to 102°]", "Nb1": "6 S at 2.48 Å and 6 Nb at 3.36 Å [NbS₆ trigonal prism]", "Nb2": "6 S (3 at 2.48 and 3 at 2.50 Å) and 6 Nb at 3.36 Å [NbS₆ trigonal prism]", "S": "3 Nb (2 at 2.48 and 1 at 2.50 Å) and 1 Ge at 2.66 Å"}, "shortest_distances_of_other_pairs_Å": {"Ge–Nb": 3.42}, "lowest_mixture_of_other_formulas": [{"formula": "Nb3S5", "space_group": "P1", "share_of_atoms": 0.8, "formation_energy_eV_per_atom": -1.31, "structure_is_from": "the Materials Project"}, {"formula": "GeS2", "space_group": "P2_1/c", "share_of_atoms": 0.15, "formation_energy_eV_per_atom": -0.402, "structure_is_from": "the Materials Project"}, {"formula": "Ge", "share_of_atoms": 0.05}], "energy_above_that_mixture_meV_per_atom": -16}, "measured": ["Measured on GeNb3S6 (2H-NbS2 superstructure, hexagonal): density 4.64 g/cm³ (calculated from lattice parameters, X-ray).", "Measured on Nb3GeS6 (P63/mcm): volume 19.47 Å³/atom (diffraction)."], "notes_on_the_results": {"notes": ["Through its 6 S, Ge shares faces with 2 Nb, and corners with 12 Nb. Through its 6 S, Nb1 shares edges with 6 Nb, and corners with 6 Ge. Through its 6 S, Nb2 shares a face with 1 Ge, edges with 6 Nb, and corners with 3 Ge.", "The formation energy is relative to diamond Ge, bcc Nb and orthorhombic S₈.", "Another structure of this formula, a measured one (COD 7222704) in space group P6_3/mcm, lies 1 meV per atom above the crystal, which counts as a tie, and has nearly the same volume.", "The relaxed crystal is itself among the listed phases, one built by analogy with a form of SnNb₃S₆.", "No lower state came from starting with parallel spins.", "Its electrons could fill whole bands, but these overlap the next by at least 1.41 eV."]}, "run_times": {"relaxation_and_ground_state": ["The learned potential PET-MAD, first guess at the structure, which DFT may not use (20 atoms): 14 s on 4 vCPUs (AMD EPYC).", "r²SCAN single point, 2 runs (20 atoms): 26 s (108 k-points, light settings) and 42 s (32 k-points, spin-polarised) on 4 vCPUs (Intel Xeon).", "r²SCAN single point, 3 runs (20 atoms): from 10 s to 19 s (both of those: 108 k-points, spin-polarised, light settings) on 16 vCPUs (Intel Xeon), summing to 45 s.", "r²SCAN relaxation (20 atoms, 147 k-points, 5 steps): 15 s on 16 vCPUs (Intel Xeon).", "r²SCAN single point with band energies (20 atoms, 147 k-points, bands at 71 k-points): 30 s on 16 vCPUs (Intel Xeon).", "Together these used 29 vCPU-minutes."]}}